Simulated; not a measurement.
{"formula": "Ca3ZnGe5O14", "space_group": "P321", "property": "lattice thermal conductivity", "of": {"temperature_K": 300}, "method": {"name": "the phonons' Boltzmann equation with three-phonon, four-phonon and isotope scattering, and wave-like tunnelling between branches, on forces from r²SCAN", "program": "The DFT code, phono3py 4.13 and FourPhonon 1.3, with our own scripts for the force constants", "known_error": "In our test of r²SCAN near 300 K on 7 crystals with such strongly damped phonons, it was typically a factor of 1.4 from the measured value, and mostly too low."}, "notes": ["The crystal is taken as perfectly ordered, and any mixing of its elements on one kind of site, as in a solid solution, would usually lower the conductivity, and greatly if their masses differ widely.", "The conductivity is a mean over directions, for the perfect lattice as it is at 0 K, whether or not that survives to this temperature.", "The force constants were fitted to the forces in 62 randomly displaced supercells, with Born charges found by perturbation theory with r²SCAN.", "The strongest bonds set the cubic forces' share, which says little of a loosely held atom.", "The carriers' medians are weighted by the heat that each mode carries, and that of the free path needn't be the product of the other two. These medians follow whichever modes still carry the heat, so more scattering can raise them.", "Branches are counted from the lowest at each wavevector.", "The phonons' mesh has 225 wavevectors, and a listed mode's share of the heat is that of all its equivalent wavevectors together. The modes nearest Γ also stand for the longer waves that the mesh misses, so their shares, and those of the lowest frequencies, depend on the mesh.", "Tunnelling between branches is in the conductivity, and is left out of the shares of the heat and of the medians.", "An element's sites are numbered in the order in which the structure lists them.", "Wavevectors q are in the reciprocal axes of the conventional cell.", "The remaining notes are on the crystal's structure and ground state.", "The gap in r²SCAN is typically 20 to 30% too narrow, by our tests."], "caution": "Some of these results are doubtful; see the notes after them.", "values": {"conductivity_W_per_m_K": 1.5, "conductivity_by_axis_W_per_m_K": {"a": 1.3, "b": 1.3, "c": 1.8}, "isotopically_pure_conductivity_W_per_m_K": 1.5, "conductivity_in_100_nm_grains_W_per_m_K": 1.4, "conductivity_by_axis_within_one_100_nm_grain_W_per_m_K": {"a": 1.3, "b": 1.3, "c": 1.7}, "frequency_below_which_heat_is_carried_in_100_nm_grains_cm-1": {"50%": 73, "90%": 330}, "percent_of_heat_by_the_lowest_three_branches_in_100_nm_grains": 52, "lattice_thermal_diffusivity_mm2_per_s": 0.59, "isochoric_heat_capacity_MJ_per_m3_K": 2.52, "heat_carriers": {"median_free_path_nm": 2.8, "median_speed_km_per_s": 2.0, "median_lifetime_ps": 1.4, "percent_of_heat_capacity_that_carries_half_the_heat": 2.2}, "frequency_below_which_heat_is_carried_cm-1": {"50%": 69, "90%": 313}, "percent_of_heat_by_frequency_cm-1": {"0 to 50": 30, "50 to 100": 35, "100 to 150": 11, "150 to 200": 6, "200 to 250": 4, "250 to 300": 3, "300 to 350": 2, "350 to 400": 2, "400 to 450": 1, "over 450": 5}, "percent_of_heat_by_branch": {"1": 15, "2": 25, "3": 15, "4": 5, "5": 3, "6": 3, "7 to 69": 34}, "modes_that_carry_the_most_heat": [{"branch": 3, "at": "q = (1/5, 0, 0)", "equivalent_wavevectors": 6, "frequency_cm-1": 50, "speed_km_per_s": 4.6, "lifetime_ps": 2.9, "percent_of_heat": 6.0}, {"branch": 2, "at": "q = (1/5, 0, 0)", "equivalent_wavevectors": 6, "frequency_cm-1": 27, "speed_km_per_s": 2.5, "lifetime_ps": 6.3, "percent_of_heat": 4.0}, {"branch": 3, "at": "q = (0, 0, 1/9)", "equivalent_wavevectors": 2, "frequency_cm-1": 49, "speed_km_per_s": 5.9, "lifetime_ps": 4.5, "percent_of_heat": 3.9}, {"branch": 2, "at": "q = (0, 1/5, 1/9)", "equivalent_wavevectors": 6, "frequency_cm-1": 38, "speed_km_per_s": 3.1, "lifetime_ps": 4.8, "percent_of_heat": 3.8}, {"branch": 2, "at": "q = (1/5, 0, 1/9)", "equivalent_wavevectors": 6, "frequency_cm-1": 38, "speed_km_per_s": 2.9, "lifetime_ps": 5.2, "percent_of_heat": 3.5}, {"branch": 2, "at": "q = (0, 0, 1/9)", "equivalent_wavevectors": 2, "frequency_cm-1": 22, "speed_km_per_s": 3.0, "lifetime_ps": 12, "percent_of_heat": 2.8}, {"branch": 1, "at": "q = (0, 1/5, 1/9)", "equivalent_wavevectors": 6, "frequency_cm-1": 34, "speed_km_per_s": 2.6, "lifetime_ps": 3.6, "percent_of_heat": 2.0}, {"branch": 1, "at": "q = (1/5, 0, 0)", "equivalent_wavevectors": 6, "frequency_cm-1": 23, "speed_km_per_s": 2.2, "lifetime_ps": 3.8, "percent_of_heat": 1.9}], "heat_capacity_weighted_anharmonic_linewidth_percent_of_frequency": 4.2, "cubic_forces_at_classical_thermal_displacements_percent_of_harmonic": 15, "four_phonon_percent_of_heat_carrying_phonons_scattering": 14, "tunnelling_percent_of_conductivity": 47}, "structure": {"cell": {"a": 8.013, "c": 5.071}, "sites": [["Ca", "3e", 0.4138, 0, 0], ["Zn", "1a", 0, 0, 0], ["Ge", "2d", "1/3", "2/3", 0.5229], ["Ge", "3f", 0.7598, 0, 0.5], ["O", "2d", "1/3", "2/3", 0.1864], ["O", "6g", 0.0845, 0.2318, 0.258], ["O", "6g", 0.1434, 0.6797, 0.6848]], "relaxed_in": "r²SCAN", "starting_structure": "a calculated one from the Alexandria database"}, "ground_state": {"method": "r²SCAN", "program": "dft", "energy_above_hull_meV_per_atom": 25, "magnetic_order": "none"}, "notes_on_the_results": {"notes": ["The conductivity would be 11% higher without four-phonon scattering, and 1% lower in the relaxation-time approximation.", "Our own correction for the longest sound waves, which phono3py's mesh samples poorly, gives 7% of the conductivity.", "The grains' walls are taken to scatter every phonon. The conductivity in grains includes 0.70 W/(m K) of tunnelling, which was calculated again with the walls' scattering added to the modes' widths. The values by axis within one grain include tunnelling.", "Tunnelling isn't calculated again for the mean values without four-phonon scattering and with one isotope of each element, but is held at 0.70 W/(m K).", "By the fitted force constants, the lowest optical mode at Γ is 74 cm⁻¹, with 72% of its kinetic energy on O (49% on O3 and 21% on O2) and 20% on Ge (13% on Ge2); and the lowest mode of the waves that double the cell, at M, is 44 cm⁻¹, with 49% of its kinetic energy on Ge (33% on Ge2 and 15% on Ge1), 30% on O (17% on O2 and 12% on O3) and 15% on Ca. A mode can be low because its atoms are heavy, so these shares needn't show which atom is held most loosely.", "At 300 K its phonons are strongly damped. Heat then also shifts their frequencies, which is left out, and can change the value by a third or more.", "A separate calculation of its harmonic spectrum, by frozen waves, found no imaginary mode at its own wavevectors."]}, "run_times": {"this_property": ["Drawing of randomly displaced supercells: 2 s on 4 vCPUs (Intel Xeon).", "r²SCAN single point, 56 runs: from 8 s (69 atoms, 6 k-points) to 31 s (115 atoms, 2×2×2 k-mesh) on 16 vCPUs (AMD EPYC), summing to 13 min.", "r²SCAN single point, 10 runs: from 17 s to 23 s (both of those: 69 atoms, 4 k-points) on 4 vCPUs (AMD EPYC), summing to 3.4 min.", "r²SCAN DFPT permittivity and Born charges with their ground state (23 atoms, 36 k-points, further k-points of its own for the field's response): 24 s on 16 vCPUs (AMD EPYC).", "phono3py and FourPhonon, phonon Boltzmann transport with three-phonon scattering and randomly sampled four-phonon processes, after a fit of force constants to given forces (23 atoms, 225 three-phonon q-points): 3.3 min on 16 vCPUs (AMD EPYC).", "Together these used 4.7 vCPU-hours."]}}